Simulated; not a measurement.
{"formula": "Li6TeS2", "space_group": "I4/mmm", "property": "effective masses", "method": {"name": "r²SCAN without spin–orbit coupling or phonons, as the bare bands' conductivity masses, averaged over each edge's carriers at 300 K", "program": "The DFT code and BoltzTraP2 26.3.1", "known_error": "In our tests against HSE06 with spin–orbit coupling, r²SCAN's mean masses were 8% off for the electrons of 12 semiconductors and 13% off for the holes of nine, which were mostly too light."}, "notes": ["A carrier's mass is the harmonic mean over directions.", "The distance to the next band is the least at one k-point, among the states within 0.1 eV of the edge.", "Spin–orbit coupling on its heavy atoms can change the masses markedly.", "Values are capped at 50 mₑ. A heavier mass is only rough, and the interpolation's noise can make it far too light.", "Coordinates of k are in the reciprocal axes of the conventional cell.", "The remaining notes are on the crystal's structure and ground state.", "The gap in r²SCAN is typically 20 to 30% too narrow, by our tests."], "caution": "Some of these results are doubtful; see the notes after them.", "values": {"electron_mass_mₑ": 0.42, "electron_masses_by_direction_mₑ": {"in the ab plane": 0.43, "along c": 0.41}, "electron_density_of_states_mass_mₑ": 0.74, "effective_density_of_conduction_states_at_300_K_per_cm3": 1.6e+19, "conduction_bottom_at": "zone-boundary point k = (0.5, 0.5, 0)", "distance_to_the_next_conduction_band_eV": 0.67, "hole_mass_mₑ": 0.79, "hole_masses_by_direction_mₑ": {"in the ab plane": 0.52, "along c": "over 50"}, "hole_density_of_states_mass_mₑ": 4.6, "effective_density_of_valence_states_at_300_K_per_cm3": 2.5e+20, "valence_top_at": "zone-boundary point k = (0.5, 0, 0.5)", "distance_to_the_next_valence_band_eV": 0.9}, "structure": {"cell": {"a": 4.199, "c": 18.11}, "sites": [["Li", "4d", 0, 0.5, 0.25], ["Li", "8g", 0, 0.5, 0.095], ["Te", "2a", 0, 0, 0], ["S", "4e", 0, 0, 0.3271]], "relaxed_in": "r²SCAN", "starting_structure": "a calculated one from the Alexandria database"}, "ground_state": {"method": "r²SCAN", "program": "dft", "energy_above_hull_meV_per_atom": 38, "magnetic_order": "none"}, "notes_on_the_results": {"notes": ["Holes, whose edge lies at the zone-boundary point k = (0.5, 0, 0.5): 0.52 mₑ in the ab plane and 310 along c, with a harmonic mean of 0.79. Their density-of-states mass, with all bands and valleys, is 4.63 mₑ. At the edge's own wavevector, the next band lies 1.22 eV lower. Among the states within 0.1 eV of the edge, that vertical distance falls to about 0.90 eV.", "With spin–orbit coupling the valence top is at Γ, so the holes' masses may differ from these."]}, "run_times": {"this_property": ["r²SCAN single point with band energies, 2 runs (9 atoms, 64 k-points): 3 s (bands at 48 k-points) and 3 s (bands at 1 k-point) on 4 vCPUs (AMD EPYC).", "r²SCAN single point with band energies, 5 runs (9 atoms, 64 k-points): from 6 s (bands at 208 k-points) to 8 s (bands at 320 k-points) on 16 vCPUs, summing to 36 s.", "BoltzTraP2, band interpolation and Boltzmann transport (9 atoms, 3 bands, 721 irreducible k-points): 26 s on 4 vCPUs (AMD EPYC).", "Together these used 12 vCPU-minutes."]}}